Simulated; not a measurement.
{"material": "amorphous B₀.₉Hf₀.₁O₀.₉₄N₀.₄ on 4H-SiC", "family": "amorphous insulators on GaN and silicon carbide", "design": {"channel": "4H-SiC", "host": "B", "guest": "Hf", "share": 0.1, "nitrogen": 0.3}, "what": "one periodic stack of amorphous B₀.₉Hf₀.₁O₀.₉₄N₀.₄ and 4H-SiC(0001), with two interfaces", "formula": "Hf5B49C120H24N25O58Si120", "method": "Quenched from the melt with the learned potential PET-MAD, and partly relaxed in r²SCAN with the channel's inner planes held. The barriers use this stack's line-up, HSE06 edges for the channel, and dielectric-dependent PBE0 edges for the vibrating glass. The channel is two mirrored halves, whose backs are capped with hydrogen and face each other across a gap.", "check_against_measurements": {"summary": "Barriers for holes were compared with 18 photoemission values from three groups, mostly of simple oxides on GaN. A change of insulator within one group's values was 0.63 eV off, against 1.03 eV for predicting no change, but among the metal oxides alone it was hardly better than predicting no change. Barriers for electrons failed the same check (1.6 eV off, no better than no change), and oxynitrides, the interface's own dipole and the other properties are unchecked.", "properties": {"barrier for holes": {"bar": "missed, with an error in a change of 0.63 eV, where 0.5 was allowed and predicting no change gives 1.03", "least_change_taken_as_resolved": "0.65 eV"}}, "failed": {"barrier for electrons": "an error in a change of 1.63 eV, against a bar of 0.50 and 1.60 for predicting no change"}}, "known_limit": "Against 12 measured cases on GaN and SiC, ten of this method's conduction edges were within about 0.8 eV, as often high as low. MgO's was about 3 eV too low, and that of an oxide of Al and Ti 1.5 eV too high. So a change in the barrier for electrons between insulators was no better than predicting none.", "caveats": ["By our own rule, a cell is partly crystallised if its cations' strongest Bragg peak is over half a perfect crystal's. Glassy ones have 0.15 to 0.4 of it, and some lie between.", "The hybrid's gaps of these glasses can miss those of real films by about 2 eV either way. Silica's is 9.9 eV against a measured 8.9 (Afanas'ev and Stesmans, 2000), and MgO's barriers on GaN are 2.3 eV for holes and 0.1 for electrons, against a measured 1.2 and 2.8 (Supardan and colleagues, 2019)."], "quench_ps": 13.8, "partly_crystallised": false, "strongest_bragg_peak_of_the_cations": 0.17, "barriers_ev": {"electrons": 1.813, "holes": 2.315}, "r2scan_gap_at_one_k_point_ev": 1.099, "largest_force_left_ev_angstrom": 0.102, "structure_from_learned_potential": {"lattice_angstrom": [[9.228, 5.328, 0.0], [-9.228, 5.328, 0.0], [0.0, 0.0, 45.727]], "sites_fractional": [["Si", 0.0003, 0.5014, 0.5994], ["Si", 0.1622, 0.8322, 0.5915], ["Si", 0.0061, 0.0022, 0.6036], ["Si", 0.1645, 0.3336, 0.5975], ["Si", 0.3344, 0.6628, 0.5962], ["Si", 0.3387, 0.1676, 0.5988], ["Si", 0.484, 0.4854, 0.5998], ["Si", 0.6689, 0.828, 0.5998], ["Si", 0.4956, 0.9967, 0.5984], ["Si", 0.6703, 0.3298, 0.599], ["Si", 0.8238, 0.6625, 0.5992], ["Si", 0.8298, 0.1666, 0.6], ["C", 0.1665, 0.6664, 0.5852], ["C", 0.3302, 0.9978, 0.5846], ["C", 0.1694, 0.1666, 0.5864], ["C", 0.3299, 0.4971, 0.5832], ["C", 0.5024, 0.8332, 0.5862], ["C", 0.5046, 0.3322, 0.5851], ["C", 0.657, 0.6578, 0.5855], ["C", 0.8358, 0.0007, 0.5877], ["C", 0.663, 0.1619, 0.585], ["C", 0.8338, 0.5004, 0.5862], ["C", 0.9943, 0.8303, 0.5859], ["C", 0.9964, 0.3332, 0.5856], ["Si", 0.1661, 0.6658, 0.5431], ["Si", 0.3332, 0.0005, 0.5431], ["Si", 0.1668, 0.1665, 0.5448], ["Si", 0.3335, 0.4993, 0.5432], ["Si", 0.5019, 0.8339, 0.5443], ["Si", 0.5013, 0.334, 0.5442], ["Si", 0.6641, 0.6643, 0.5445], ["Si", 0.8345, 0.0007, 0.5454], ["Si", 0.6661, 0.1657, 0.544], ["Si", 0.8328, 0.4998, 0.5444], ["Si", 0.9983, 0.8334, 0.5438], ["Si", 0.9987, 0.3329, 0.5443], ["C", 0.1667, 0.5, 0.5306], ["C", 0.3333, 0.8333, 0.5306], ["C", 0.1667, 1.0, 0.5306], ["C", 0.3333, 0.3333, 0.5306], ["C", 0.5, 0.6667, 0.5306], ["C", 0.5, 0.1667, 0.5306], ["C", 0.6667, 0.5, 0.5306], ["C", 0.8333, 0.8333, 0.5306], ["C", 0.6667, 1.0, 0.5306], ["C", 0.8333, 0.3333, 0.5306], ["C", 0.0, 0.6667, 0.5306], ["C", 0.0, 0.1667, 0.5306], ["Si", 0.1667, 0.5, 0.4892], ["Si", 0.3333, 0.8333, 0.4892], ["Si", 0.1667, 1.0, 0.4892], ["Si", 0.3333, 0.3333, 0.4892], ["Si", 0.5, 0.6667, 0.4892], ["Si", 0.5, 0.1667, 0.4892], ["Si", 0.6667, 0.5, 0.4892], ["Si", 0.8333, 0.8333, 0.4892], ["Si", 0.6667, 1.0, 0.4892], ["Si", 0.8333, 0.3333, 0.4892], ["Si", 0.0, 0.6667, 0.4892], ["Si", 0.0, 0.1667, 0.4892], ["C", 0.1667, 0.6667, 0.4754], ["C", 0.3333, 0.0, 0.4754], ["C", 0.1667, 0.1667, 0.4754], ["C", 0.3333, 0.5, 0.4754], ["C", 0.5, 0.8333, 0.4754], ["C", 0.5, 0.3333, 0.4754], ["C", 0.6667, 0.6667, 0.4754], ["C", 0.8333, 0.0, 0.4754], ["C", 0.6667, 0.1667, 0.4754], ["C", 0.8333, 0.5, 0.4754], ["C", 0.0, 0.8333, 0.4754], ["C", 0.0, 0.3333, 0.4754], ["Si", 0.1667, 0.6667, 0.4341], ["Si", 0.3333, 0.0, 0.4341], ["Si", 0.1667, 0.1667, 0.4341], ["Si", 0.3333, 0.5, 0.4341], ["Si", 0.5, 0.8333, 0.4341], ["Si", 0.5, 0.3333, 0.4341], ["Si", 0.6667, 0.6667, 0.4341], ["Si", 0.8333, 0.0, 0.4341], ["Si", 0.6667, 0.1667, 0.4341], ["Si", 0.8333, 0.5, 0.4341], ["Si", 0.0, 0.8333, 0.4341], ["Si", 0.0, 0.3333, 0.4341], ["C", 1.0, 0.5, 0.4205], ["C", 0.1667, 0.8333, 0.4205], ["C", 0.0, 0.0, 0.4205], ["C", 0.1667, 0.3333, 0.4205], ["C", 0.3333, 0.6667, 0.4205], ["C", 0.3333, 0.1667, 0.4205], ["C", 0.5, 0.5, 0.4205], ["C", 0.6667, 0.8333, 0.4205], ["C", 0.5, 1.0, 0.4205], ["C", 0.6667, 0.3333, 0.4205], ["C", 0.8333, 0.6667, 0.4205], ["C", 0.8333, 0.1667, 0.4205], ["Si", 1.0, 0.5, 0.379], ["Si", 0.1667, 0.8333, 0.379], ["Si", 0.0, 0.0, 0.379], ["Si", 0.1667, 0.3333, 0.379], ["Si", 0.3333, 0.6667, 0.379], ["Si", 0.3333, 0.1667, 0.379], ["Si", 0.5, 0.5, 0.379], ["Si", 0.6667, 0.8333, 0.379], ["Si", 0.5, 1.0, 0.379], ["Si", 0.6667, 0.3333, 0.379], ["Si", 0.8333, 0.6667, 0.379], ["Si", 0.8333, 0.1667, 0.379], ["C", 0.1667, 0.6667, 0.3653], ["C", 0.3333, 0.0, 0.3653], ["C", 0.1667, 0.1667, 0.3653], ["C", 0.3333, 0.5, 0.3653], ["C", 0.5, 0.8333, 0.3653], ["C", 0.5, 0.3333, 0.3653], ["C", 0.6667, 0.6667, 0.3653], ["C", 0.8333, 0.0, 0.3653], ["C", 0.6667, 0.1667, 0.3653], ["C", 0.8333, 0.5, 0.3653], ["C", 0.0, 0.8333, 0.3653], ["C", 0.0, 0.3333, 0.3653], ["H", 0.1667, 0.6667, 0.3419], ["H", 0.3333, 0.0, 0.3419], ["H", 0.1667, 0.1667, 0.3419], ["H", 0.3333, 0.5, 0.3419], ["H", 0.5, 0.8333, 0.3419], ["H", 0.5, 0.3333, 0.3419], ["H", 0.6667, 0.6667, 0.3419], ["H", 0.8333, 0.0, 0.3419], ["H", 0.6667, 0.1667, 0.3419], ["H", 0.8333, 0.5, 0.3419], ["H", 0.0, 0.8333, 0.3419], ["H", 0.0, 0.3333, 0.3419], ["Si", 0.9952, 0.5041, 0.0015], ["Si", 0.1638, 0.8339, 0.9993], ["Si", 0.0025, 0.0042, 0.9987], ["Si", 0.1635, 0.3413, 0.0], ["Si", 0.3281, 0.6636, 0.0012], ["Si", 0.3346, 0.1702, 0.0006], ["Si", 0.501, 0.5024, 0.0017], ["Si", 0.6595, 0.8348, 0.998], ["Si", 0.5009, 0.0074, 0.0013], ["Si", 0.6652, 0.345, 0.9982], ["Si", 0.8271, 0.6694, 0.9999], ["Si", 0.8394, 0.1748, 0.9992], ["C", 0.165, 0.6692, 0.0141], ["C", 0.3302, 0.0008, 0.0138], ["C", 0.1659, 0.1723, 0.0126], ["C", 0.3324, 0.5006, 0.0143], ["C", 0.4957, 0.8351, 0.0131], ["C", 0.4983, 0.3343, 0.0148], ["C", 0.6646, 0.6734, 0.0143], ["C", 0.8315, 0.0018, 0.0113], ["C", 0.6708, 0.1755, 0.0121], ["C", 0.8303, 0.5046, 0.0146], ["C", 0.9983, 0.8364, 0.0129], ["C", 0.9988, 0.3382, 0.0148], ["Si", 0.1664, 0.6674, 0.0553], ["Si", 0.3324, 0.9998, 0.0551], ["Si", 0.1665, 0.1679, 0.0546], ["Si", 0.333, 0.4995, 0.0554], ["Si", 0.4994, 0.8333, 0.0549], ["Si", 0.5001, 0.3333, 0.0553], ["Si", 0.6668, 0.6685, 0.0551], ["Si", 0.8328, 0.9997, 0.0541], ["Si", 0.6682, 0.1695, 0.0543], ["Si", 0.8323, 0.5004, 0.0552], ["Si", 0.9996, 0.8338, 0.0546], ["Si", 0.9995, 0.3339, 0.0555], ["C", 0.1667, 0.5, 0.0687], ["C", 0.3333, 0.8333, 0.0687], ["C", 0.1667, 1.0, 0.0687], ["C", 0.3333, 0.3333, 0.0687], ["C", 0.5, 0.6667, 0.0687], ["C", 0.5, 0.1667, 0.0687], ["C", 0.6667, 0.5, 0.0687], ["C", 0.8333, 0.8333, 0.0687], ["C", 0.6667, 1.0, 0.0687], ["C", 0.8333, 0.3333, 0.0687], ["C", 0.0, 0.6667, 0.0687], ["C", 0.0, 0.1667, 0.0687], ["Si", 0.1667, 0.5, 0.1101], ["Si", 0.3333, 0.8333, 0.1101], ["Si", 0.1667, 1.0, 0.1101], ["Si", 0.3333, 0.3333, 0.1101], ["Si", 0.5, 0.6667, 0.1101], ["Si", 0.5, 0.1667, 0.1101], ["Si", 0.6667, 0.5, 0.1101], ["Si", 0.8333, 0.8333, 0.1101], ["Si", 0.6667, 1.0, 0.1101], ["Si", 0.8333, 0.3333, 0.1101], ["Si", 0.0, 0.6667, 0.1101], ["Si", 0.0, 0.1667, 0.1101], ["C", 0.1667, 0.6667, 0.1239], ["C", 0.3333, 0.0, 0.1239], ["C", 0.1667, 0.1667, 0.1239], ["C", 0.3333, 0.5, 0.1239], ["C", 0.5, 0.8333, 0.1239], ["C", 0.5, 0.3333, 0.1239], ["C", 0.6667, 0.6667, 0.1239], ["C", 0.8333, 0.0, 0.1239], ["C", 0.6667, 0.1667, 0.1239], ["C", 0.8333, 0.5, 0.1239], ["C", 0.0, 0.8333, 0.1239], ["C", 0.0, 0.3333, 0.1239], ["Si", 0.1667, 0.6667, 0.1652], ["Si", 0.3333, 0.0, 0.1652], ["Si", 0.1667, 0.1667, 0.1652], ["Si", 0.3333, 0.5, 0.1652], ["Si", 0.5, 0.8333, 0.1652], ["Si", 0.5, 0.3333, 0.1652], ["Si", 0.6667, 0.6667, 0.1652], ["Si", 0.8333, 0.0, 0.1652], ["Si", 0.6667, 0.1667, 0.1652], ["Si", 0.8333, 0.5, 0.1652], ["Si", 0.0, 0.8333, 0.1652], ["Si", 0.0, 0.3333, 0.1652], ["C", 1.0, 0.5, 0.1788], ["C", 0.1667, 0.8333, 0.1788], ["C", 0.0, 0.0, 0.1788], ["C", 0.1667, 0.3333, 0.1788], ["C", 0.3333, 0.6667, 0.1788], ["C", 0.3333, 0.1667, 0.1788], ["C", 0.5, 0.5, 0.1788], ["C", 0.6667, 0.8333, 0.1788], ["C", 0.5, 1.0, 0.1788], ["C", 0.6667, 0.3333, 0.1788], ["C", 0.8333, 0.6667, 0.1788], ["C", 0.8333, 0.1667, 0.1788], ["Si", 1.0, 0.5, 0.2202], ["Si", 0.1667, 0.8333, 0.2202], ["Si", 0.0, 0.0, 0.2202], ["Si", 0.1667, 0.3333, 0.2202], ["Si", 0.3333, 0.6667, 0.2202], ["Si", 0.3333, 0.1667, 0.2202], ["Si", 0.5, 0.5, 0.2202], ["Si", 0.6667, 0.8333, 0.2202], ["Si", 0.5, 1.0, 0.2202], ["Si", 0.6667, 0.3333, 0.2202], ["Si", 0.8333, 0.6667, 0.2202], ["Si", 0.8333, 0.1667, 0.2202], ["C", 0.1667, 0.6667, 0.234], ["C", 0.3333, 0.0, 0.234], ["C", 0.1667, 0.1667, 0.234], ["C", 0.3333, 0.5, 0.234], ["C", 0.5, 0.8333, 0.234], ["C", 0.5, 0.3333, 0.234], ["C", 0.6667, 0.6667, 0.234], ["C", 0.8333, 0.0, 0.234], ["C", 0.6667, 0.1667, 0.234], ["C", 0.8333, 0.5, 0.234], ["C", 0.0, 0.8333, 0.234], ["C", 0.0, 0.3333, 0.234], ["H", 0.1667, 0.6667, 0.2574], ["H", 0.3333, 0.0, 0.2574], ["H", 0.1667, 0.1667, 0.2574], ["H", 0.3333, 0.5, 0.2574], ["H", 0.5, 0.8333, 0.2574], ["H", 0.5, 0.3333, 0.2574], ["H", 0.6667, 0.6667, 0.2574], ["H", 0.8333, 0.0, 0.2574], ["H", 0.6667, 0.1667, 0.2574], ["H", 0.8333, 0.5, 0.2574], ["H", 0.0, 0.8333, 0.2574], ["H", 0.0, 0.3333, 0.2574], ["O", 0.5099, 0.016, 0.8634], ["O", 0.1959, 0.7096, 0.6623], ["O", 0.9928, 0.5127, 0.9658], ["O", 0.475, 0.8726, 0.9278], ["B", 0.6259, 0.0384, 0.8804], ["B", 0.3119, 0.102, 0.9387], ["B", 0.7473, 0.9118, 0.8625], ["B", 0.4733, 0.2136, 0.6928], ["O", 0.3689, 0.2661, 0.8844], ["N", 0.8888, 0.401, 0.7296], ["N", 0.1295, 0.0318, 0.7478], ["B", 0.5148, 0.5235, 0.8234], ["B", 0.4318, 0.0816, 0.6494], ["O", 0.4511, 0.0897, 0.679], ["O", 0.1272, 0.0927, 0.8701], ["Hf", 0.8056, 0.3749, 0.822], ["B", 0.4942, 0.8964, 0.7888], ["B", 0.1048, 0.4266, 0.901], ["O", 0.9308, 0.9696, 0.9158], ["N", 0.5034, 0.6737, 0.9202], ["O", 0.1482, 0.8203, 0.9633], ["N", 0.6863, 0.1157, 0.745], ["N", 0.1476, 0.8214, 0.7725], ["N", 0.5024, 0.5292, 0.8808], ["O", 0.6603, 0.9272, 0.8814], ["B", 0.7762, 0.275, 0.6499], ["O", 0.6846, 0.8118, 0.635], ["N", 0.2298, 0.5303, 0.9176], ["N", 0.724, 0.1708, 0.8934], ["O", 0.0029, 0.5132, 0.6352], ["B", 0.0513, 0.0318, 0.9341], ["O", 0.5991, 0.2543, 0.8209], ["O", 0.9961, 0.8055, 0.8947], ["N", 0.863, 0.2085, 0.8248], ["O", 0.0987, 0.4382, 0.8707], ["O", 0.4423, 0.7699, 0.6715], ["B", 0.6344, 0.4629, 0.7848], ["N", 0.1374, 0.2138, 0.7228], ["N", 0.4251, 0.4301, 0.6356], ["B", 0.202, 0.3192, 0.7017], ["N", 0.645, 0.4844, 0.7244], ["Hf", 0.9826, 0.5898, 0.7639], ["B", 0.8098, 0.2724, 0.7452], ["O", 0.6313, 0.5203, 0.9227], ["N", 0.2649, 0.2737, 0.7762], ["O", 0.4789, 0.2204, 0.7224], ["O", 0.2375, 0.6635, 0.7654], ["B", 0.8478, 0.2344, 0.9058], ["O", 0.4702, 0.9947, 0.6339], ["O", 0.0319, 0.5397, 0.8084], ["N", 0.9873, 0.3079, 0.9172], ["O", 0.8211, 0.1905, 0.6355], ["O", 0.2885, 0.0995, 0.8335], ["B", 0.3206, 0.7087, 0.6556], ["O", 0.7836, 0.5059, 0.7863], ["Hf", 0.1876, 0.5661, 0.8372], ["O", 0.0484, 0.2721, 0.7835], ["B", 0.9243, 0.2503, 0.7959], ["O", 0.5114, 0.029, 0.9664], ["N", 0.8048, 0.6488, 0.9626], ["N", 0.4894, 0.8623, 0.7582], ["O", 0.6953, 0.3245, 0.6348], ["O", 0.8273, 0.8486, 0.8703], ["B", 0.1949, 0.9714, 0.7665], ["O", 0.8113, 0.6755, 0.6346], ["B", 0.5536, 0.3493, 0.7377], ["O", 0.0753, 0.991, 0.6922], ["B", 0.7468, 0.06, 0.8211], ["B", 0.5426, 0.7964, 0.939], ["B", 0.466, 0.6178, 0.8634], ["O", 0.3291, 0.6438, 0.6309], ["B", 0.1745, 0.1837, 0.7519], ["O", 0.5219, 0.5068, 0.9668], ["O", 0.0232, 0.0155, 0.963], ["O", 0.6589, 0.3795, 0.9634], ["B", 0.5519, 0.5734, 0.9112], ["B", 0.3662, 0.6307, 0.9051], ["N", 0.6273, 0.0273, 0.7991], ["B", 0.59, 0.9693, 0.7363], ["B", 0.2472, 0.7827, 0.7838], ["N", 0.8268, 0.2772, 0.7779], ["O", 0.579, 0.9207, 0.7086], ["O", 0.9298, 0.5319, 0.9073], ["O", 0.3417, 0.1632, 0.9652], ["B", 0.2317, 0.1595, 0.8921], ["O", 0.8298, 0.4715, 0.8593], ["O", 0.5964, 0.5519, 0.7993], ["N", 0.196, 0.1052, 0.9213], ["B", 0.0541, 0.787, 0.869], ["B", 0.9837, 0.9456, 0.6672], ["O", 0.6364, 0.8366, 0.9621], ["O", 0.0958, 0.8788, 0.8462], ["B", 0.9174, 0.8816, 0.8936], ["B", 0.3604, 0.7365, 0.7473], ["B", 0.1003, 0.0582, 0.7176], ["O", 0.314, 0.6349, 0.9653], ["N", 0.3599, 0.8395, 0.8057], ["B", 0.4373, 0.3126, 0.6496], ["O", 0.1647, 0.3517, 0.6327], ["B", 0.4427, 0.3883, 0.8678], ["B", 0.002, 0.2891, 0.9489], ["O", 0.3522, 0.6997, 0.719], ["O", 0.2348, 0.439, 0.8138], ["B", 0.1906, 0.3324, 0.7931], ["N", 0.2635, 0.4047, 0.6802], ["Hf", 0.4448, 0.0564, 0.8271], ["N", 0.0262, 0.9949, 0.6388], ["N", 0.5301, 0.3351, 0.7693], ["B", 0.3787, 0.2341, 0.7767], ["O", 0.3712, 0.662, 0.8738], ["O", 0.7468, 0.9448, 0.8335], ["O", 0.3758, 0.0305, 0.9257], ["O", 0.4866, 0.3285, 0.6773], ["B", 0.06, 0.5877, 0.6608], ["B", 0.6505, 0.5109, 0.9542], ["B", 0.888, 0.4123, 0.6978], ["O", 0.9877, 0.545, 0.6865], ["B", 0.6979, 0.1318, 0.7758], ["B", 0.7712, 0.5918, 0.7299], ["O", 0.8769, 0.1948, 0.9633], ["B", 0.1687, 0.0282, 0.8493], ["O", 0.9029, 0.6846, 0.7373], ["O", 0.0674, 0.6657, 0.8657], ["B", 0.4589, 0.7962, 0.7001], ["B", 0.2327, 0.5103, 0.9497], ["B", 0.7779, 0.7734, 0.6481], ["N", 0.1456, 0.3671, 0.9622], ["Hf", 0.9751, 0.6579, 0.9427], ["B", 0.2868, 0.4052, 0.65], ["O", 0.4935, 0.6342, 0.8341], ["O", 0.3333, 0.0847, 0.7782], ["O", 0.8007, 0.2999, 0.6794], ["O", 0.4553, 0.3921, 0.8376], ["N", 0.385, 0.1733, 0.6352], ["B", 0.453, 0.9771, 0.9402], ["O", 0.8435, 0.8331, 0.674], ["B", 0.9342, 0.5455, 0.8788]]}, "structure_after_r2scan": {"lattice_angstrom": [[9.228, 5.328, 0.0], [-9.228, 5.328, 0.0], [0.0, 0.0, 45.727]], "sites_fractional": [["Si", 0.9997, 0.5008, 0.5992], ["Si", 0.1625, 0.8321, 0.5923], ["Si", 0.0075, 0.9998, 0.6038], ["Si", 0.164, 0.3328, 0.5981], ["Si", 0.3335, 0.6612, 0.5966], ["Si", 0.3383, 0.1674, 0.5995], ["Si", 0.4841, 0.4851, 0.6003], ["Si", 0.6691, 0.8278, 0.6003], ["Si", 0.4961, 0.9967, 0.5982], ["Si", 0.6706, 0.3291, 0.5993], ["Si", 0.8241, 0.6616, 0.5992], ["Si", 0.8303, 0.1657, 0.6], ["C", 0.1666, 0.6662, 0.5851], ["C", 0.3304, 0.9978, 0.5846], ["C", 0.169, 0.1662, 0.5867], ["C", 0.3296, 0.4963, 0.5835], ["C", 0.5019, 0.832, 0.5865], ["C", 0.5047, 0.3318, 0.5854], ["C", 0.6572, 0.6578, 0.5857], ["C", 0.8361, 0.9999, 0.5879], ["C", 0.6636, 0.1616, 0.585], ["C", 0.8332, 0.4996, 0.5861], ["C", 0.9943, 0.829, 0.5858], ["C", 0.9966, 0.3326, 0.5857], ["Si", 0.1661, 0.666, 0.5432], ["Si", 0.3329, 0.0004, 0.5432], ["Si", 0.1669, 0.1665, 0.545], ["Si", 0.3336, 0.4992, 0.5435], ["Si", 0.5018, 0.8335, 0.5445], ["Si", 0.5014, 0.334, 0.5444], ["Si", 0.6639, 0.664, 0.5446], ["Si", 0.8345, 0.0006, 0.5456], ["Si", 0.6662, 0.1656, 0.5441], ["Si", 0.8326, 0.4997, 0.5445], ["Si", 0.9985, 0.8329, 0.5439], ["Si", 0.9988, 0.3328, 0.5444], ["C", 0.1667, 0.5, 0.5306], ["C", 0.3333, 0.8333, 0.5306], ["C", 0.1667, 1.0, 0.5306], ["C", 0.3333, 0.3333, 0.5306], ["C", 0.5, 0.6667, 0.5306], ["C", 0.5, 0.1667, 0.5306], ["C", 0.6667, 0.5, 0.5306], ["C", 0.8333, 0.8333, 0.5306], ["C", 0.6667, 1.0, 0.5306], ["C", 0.8333, 0.3333, 0.5306], ["C", 0.0, 0.6667, 0.5306], ["C", 0.0, 0.1667, 0.5306], ["Si", 0.1667, 0.5, 0.4892], ["Si", 0.3333, 0.8333, 0.4892], ["Si", 0.1667, 1.0, 0.4892], ["Si", 0.3333, 0.3333, 0.4892], ["Si", 0.5, 0.6667, 0.4892], ["Si", 0.5, 0.1667, 0.4892], ["Si", 0.6667, 0.5, 0.4892], ["Si", 0.8333, 0.8333, 0.4892], ["Si", 0.6667, 1.0, 0.4892], ["Si", 0.8333, 0.3333, 0.4892], ["Si", 0.0, 0.6667, 0.4892], ["Si", 0.0, 0.1667, 0.4892], ["C", 0.1667, 0.6667, 0.4754], ["C", 0.3333, 0.0, 0.4754], ["C", 0.1667, 0.1667, 0.4754], ["C", 0.3333, 0.5, 0.4754], ["C", 0.5, 0.8333, 0.4754], ["C", 0.5, 0.3333, 0.4754], ["C", 0.6667, 0.6667, 0.4754], ["C", 0.8333, 0.0, 0.4754], ["C", 0.6667, 0.1667, 0.4754], ["C", 0.8333, 0.5, 0.4754], ["C", 0.0, 0.8333, 0.4754], ["C", 0.0, 0.3333, 0.4754], ["Si", 0.1667, 0.6667, 0.4341], ["Si", 0.3333, 0.0, 0.4341], ["Si", 0.1667, 0.1667, 0.4341], ["Si", 0.3333, 0.5, 0.4341], ["Si", 0.5, 0.8333, 0.4341], ["Si", 0.5, 0.3333, 0.4341], ["Si", 0.6667, 0.6667, 0.4341], ["Si", 0.8333, 0.0, 0.4341], ["Si", 0.6667, 0.1667, 0.4341], ["Si", 0.8333, 0.5, 0.4341], ["Si", 0.0, 0.8333, 0.4341], ["Si", 0.0, 0.3333, 0.4341], ["C", 1.0, 0.5, 0.4205], ["C", 0.1667, 0.8333, 0.4205], ["C", 0.0, 0.0, 0.4205], ["C", 0.1667, 0.3333, 0.4205], ["C", 0.3333, 0.6667, 0.4205], ["C", 0.3333, 0.1667, 0.4205], ["C", 0.5, 0.5, 0.4205], ["C", 0.6667, 0.8333, 0.4205], ["C", 0.5, 1.0, 0.4205], ["C", 0.6667, 0.3333, 0.4205], ["C", 0.8333, 0.6667, 0.4205], ["C", 0.8333, 0.1667, 0.4205], ["Si", 1.0, 0.5, 0.379], ["Si", 0.1667, 0.8333, 0.379], ["Si", 0.0, 0.0, 0.379], ["Si", 0.1667, 0.3333, 0.379], ["Si", 0.3333, 0.6667, 0.379], ["Si", 0.3333, 0.1667, 0.379], ["Si", 0.5, 0.5, 0.379], ["Si", 0.6667, 0.8333, 0.379], ["Si", 0.5, 1.0, 0.379], ["Si", 0.6667, 0.3333, 0.379], ["Si", 0.8333, 0.6667, 0.379], ["Si", 0.8333, 0.1667, 0.379], ["C", 0.1667, 0.6667, 0.3653], ["C", 0.3333, 0.0, 0.3653], ["C", 0.1667, 0.1667, 0.3653], ["C", 0.3333, 0.5, 0.3653], ["C", 0.5, 0.8333, 0.3653], ["C", 0.5, 0.3333, 0.3653], ["C", 0.6667, 0.6667, 0.3653], ["C", 0.8333, 0.0, 0.3653], ["C", 0.6667, 0.1667, 0.3653], ["C", 0.8333, 0.5, 0.3653], ["C", 0.0, 0.8333, 0.3653], ["C", 0.0, 0.3333, 0.3653], ["H", 0.1667, 0.6667, 0.3419], ["H", 0.3333, 0.0, 0.3419], ["H", 0.1667, 0.1667, 0.3419], ["H", 0.3333, 0.5, 0.3419], ["H", 0.5, 0.8333, 0.3419], ["H", 0.5, 0.3333, 0.3419], ["H", 0.6667, 0.6667, 0.3419], ["H", 0.8333, 0.0, 0.3419], ["H", 0.6667, 0.1667, 0.3419], ["H", 0.8333, 0.5, 0.3419], ["H", 0.0, 0.8333, 0.3419], ["H", 0.0, 0.3333, 0.3419], ["Si", 0.9974, 0.5018, 0.0018], ["Si", 0.1652, 0.8313, 0.9995], ["Si", 0.0047, 0.0023, 0.9986], ["Si", 0.1665, 0.3395, 0.0005], ["Si", 0.3305, 0.662, 0.0011], ["Si", 0.3377, 0.1681, 0.0009], ["Si", 0.5042, 0.5007, 0.0018], ["Si", 0.6624, 0.8326, 0.9984], ["Si", 0.503, 0.0042, 0.0013], ["Si", 0.6675, 0.3416, 0.999], ["Si", 0.8308, 0.6672, 0.0003], ["Si", 0.8418, 0.1728, 0.9993], ["C", 0.1673, 0.6673, 0.0142], ["C", 0.3325, 0.9986, 0.0138], ["C", 0.1684, 0.1702, 0.0126], ["C", 0.3356, 0.4998, 0.0143], ["C", 0.4979, 0.833, 0.0132], ["C", 0.5, 0.3325, 0.0151], ["C", 0.6674, 0.6718, 0.0144], ["C", 0.834, 0.0001, 0.0113], ["C", 0.6725, 0.1728, 0.0122], ["C", 0.8328, 0.5023, 0.0151], ["C", 0.0008, 0.8356, 0.0131], ["C", 0.0008, 0.3363, 0.015], ["Si", 0.1668, 0.6671, 0.0552], ["Si", 0.3326, 0.9991, 0.055], ["Si", 0.167, 0.1675, 0.0546], ["Si", 0.3336, 0.4994, 0.0553], ["Si", 0.4994, 0.8326, 0.0548], ["Si", 0.5002, 0.3329, 0.0554], ["Si", 0.6672, 0.6681, 0.0551], ["Si", 0.8332, 0.9994, 0.054], ["Si", 0.6686, 0.169, 0.0544], ["Si", 0.8327, 0.5, 0.0553], ["Si", 0.9998, 0.8336, 0.0546], ["Si", 0.9996, 0.3337, 0.0555], ["C", 0.1667, 0.5, 0.0687], ["C", 0.3333, 0.8333, 0.0687], ["C", 0.1667, 1.0, 0.0687], ["C", 0.3333, 0.3333, 0.0687], ["C", 0.5, 0.6667, 0.0687], ["C", 0.5, 0.1667, 0.0687], ["C", 0.6667, 0.5, 0.0687], ["C", 0.8333, 0.8333, 0.0687], ["C", 0.6667, 1.0, 0.0687], ["C", 0.8333, 0.3333, 0.0687], ["C", 0.0, 0.6667, 0.0687], ["C", 0.0, 0.1667, 0.0687], ["Si", 0.1667, 0.5, 0.1101], ["Si", 0.3333, 0.8333, 0.1101], ["Si", 0.1667, 1.0, 0.1101], ["Si", 0.3333, 0.3333, 0.1101], ["Si", 0.5, 0.6667, 0.1101], ["Si", 0.5, 0.1667, 0.1101], ["Si", 0.6667, 0.5, 0.1101], ["Si", 0.8333, 0.8333, 0.1101], ["Si", 0.6667, 1.0, 0.1101], ["Si", 0.8333, 0.3333, 0.1101], ["Si", 0.0, 0.6667, 0.1101], ["Si", 0.0, 0.1667, 0.1101], ["C", 0.1667, 0.6667, 0.1239], ["C", 0.3333, 0.0, 0.1239], ["C", 0.1667, 0.1667, 0.1239], ["C", 0.3333, 0.5, 0.1239], ["C", 0.5, 0.8333, 0.1239], ["C", 0.5, 0.3333, 0.1239], ["C", 0.6667, 0.6667, 0.1239], ["C", 0.8333, 0.0, 0.1239], ["C", 0.6667, 0.1667, 0.1239], ["C", 0.8333, 0.5, 0.1239], ["C", 0.0, 0.8333, 0.1239], ["C", 0.0, 0.3333, 0.1239], ["Si", 0.1667, 0.6667, 0.1652], ["Si", 0.3333, 0.0, 0.1652], ["Si", 0.1667, 0.1667, 0.1652], ["Si", 0.3333, 0.5, 0.1652], ["Si", 0.5, 0.8333, 0.1652], ["Si", 0.5, 0.3333, 0.1652], ["Si", 0.6667, 0.6667, 0.1652], ["Si", 0.8333, 0.0, 0.1652], ["Si", 0.6667, 0.1667, 0.1652], ["Si", 0.8333, 0.5, 0.1652], ["Si", 0.0, 0.8333, 0.1652], ["Si", 0.0, 0.3333, 0.1652], ["C", 1.0, 0.5, 0.1788], ["C", 0.1667, 0.8333, 0.1788], ["C", 0.0, 0.0, 0.1788], ["C", 0.1667, 0.3333, 0.1788], ["C", 0.3333, 0.6667, 0.1788], ["C", 0.3333, 0.1667, 0.1788], ["C", 0.5, 0.5, 0.1788], ["C", 0.6667, 0.8333, 0.1788], ["C", 0.5, 1.0, 0.1788], ["C", 0.6667, 0.3333, 0.1788], ["C", 0.8333, 0.6667, 0.1788], ["C", 0.8333, 0.1667, 0.1788], ["Si", 1.0, 0.5, 0.2202], ["Si", 0.1667, 0.8333, 0.2202], ["Si", 0.0, 0.0, 0.2202], ["Si", 0.1667, 0.3333, 0.2202], ["Si", 0.3333, 0.6667, 0.2202], ["Si", 0.3333, 0.1667, 0.2202], ["Si", 0.5, 0.5, 0.2202], ["Si", 0.6667, 0.8333, 0.2202], ["Si", 0.5, 1.0, 0.2202], ["Si", 0.6667, 0.3333, 0.2202], ["Si", 0.8333, 0.6667, 0.2202], ["Si", 0.8333, 0.1667, 0.2202], ["C", 0.1667, 0.6667, 0.234], ["C", 0.3333, 0.0, 0.234], ["C", 0.1667, 0.1667, 0.234], ["C", 0.3333, 0.5, 0.234], ["C", 0.5, 0.8333, 0.234], ["C", 0.5, 0.3333, 0.234], ["C", 0.6667, 0.6667, 0.234], ["C", 0.8333, 0.0, 0.234], ["C", 0.6667, 0.1667, 0.234], ["C", 0.8333, 0.5, 0.234], ["C", 0.0, 0.8333, 0.234], ["C", 0.0, 0.3333, 0.234], ["H", 0.1667, 0.6667, 0.2574], ["H", 0.3333, 0.0, 0.2574], ["H", 0.1667, 0.1667, 0.2574], ["H", 0.3333, 0.5, 0.2574], ["H", 0.5, 0.8333, 0.2574], ["H", 0.5, 0.3333, 0.2574], ["H", 0.6667, 0.6667, 0.2574], ["H", 0.8333, 0.0, 0.2574], ["H", 0.6667, 0.1667, 0.2574], ["H", 0.8333, 0.5, 0.2574], ["H", 0.0, 0.8333, 0.2574], ["H", 0.0, 0.3333, 0.2574], ["O", 0.5322, 0.9905, 0.8615], ["O", 0.1914, 0.72, 0.6593], ["O", 0.9967, 0.51, 0.9661], ["O", 0.492, 0.8728, 0.9266], ["B", 0.6461, 0.0129, 0.8793], ["B", 0.3225, 0.0977, 0.9393], ["B", 0.7709, 0.8887, 0.8608], ["B", 0.4862, 0.2172, 0.6929], ["O", 0.3848, 0.249, 0.8858], ["N", 0.9123, 0.3919, 0.729], ["N", 0.1645, 0.0135, 0.7463], ["B", 0.5432, 0.5072, 0.8254], ["B", 0.436, 0.0839, 0.6493], ["O", 0.4605, 0.0931, 0.6788], ["O", 0.1486, 0.0685, 0.87], ["Hf", 0.8329, 0.3531, 0.8212], ["B", 0.5234, 0.8804, 0.7867], ["B", 0.1203, 0.4105, 0.9006], ["O", 0.9439, 0.9454, 0.9149], ["N", 0.512, 0.6666, 0.9206], ["O", 0.1479, 0.8152, 0.9635], ["N", 0.7098, 0.1062, 0.7434], ["N", 0.1755, 0.8041, 0.7733], ["N", 0.505, 0.5109, 0.8828], ["O", 0.6843, 0.9037, 0.88], ["B", 0.7801, 0.2749, 0.6498], ["O", 0.6864, 0.8117, 0.6356], ["N", 0.2397, 0.5216, 0.9173], ["N", 0.7376, 0.1437, 0.8935], ["O", 0.9991, 0.5109, 0.6351], ["B", 0.0594, 0.0199, 0.9341], ["O", 0.6268, 0.2333, 0.8204], ["O", 0.0238, 0.7921, 0.8944], ["N", 0.8939, 0.1872, 0.8231], ["O", 0.1206, 0.4145, 0.8702], ["O", 0.4402, 0.7906, 0.669], ["B", 0.6642, 0.4484, 0.7862], ["N", 0.1567, 0.1918, 0.7228], ["N", 0.4246, 0.4283, 0.6362], ["B", 0.2086, 0.2994, 0.702], ["N", 0.6653, 0.4866, 0.7271], ["Hf", 0.009, 0.5741, 0.7636], ["B", 0.8348, 0.2605, 0.744], ["O", 0.643, 0.5155, 0.9235], ["N", 0.2921, 0.2528, 0.7752], ["O", 0.4977, 0.2224, 0.7225], ["O", 0.2666, 0.6492, 0.7633], ["B", 0.8631, 0.2132, 0.9051], ["O", 0.472, 0.9966, 0.6335], ["O", 0.0606, 0.5192, 0.8076], ["N", 0.0014, 0.2939, 0.917], ["O", 0.8227, 0.1884, 0.6356], ["O", 0.3216, 0.0916, 0.834], ["B", 0.3172, 0.7185, 0.654], ["O", 0.8129, 0.489, 0.7871], ["Hf", 0.2131, 0.5423, 0.8368], ["O", 0.0794, 0.2578, 0.7821], ["B", 0.9554, 0.2351, 0.7943], ["O", 0.5187, 0.0202, 0.9664], ["N", 0.8127, 0.6436, 0.9631], ["N", 0.5139, 0.8534, 0.7556], ["O", 0.697, 0.323, 0.6351], ["O", 0.8533, 0.8274, 0.8686], ["B", 0.2264, 0.9525, 0.7659], ["O", 0.8108, 0.6724, 0.6348], ["B", 0.5768, 0.3475, 0.7387], ["O", 0.085, 0.9683, 0.6917], ["B", 0.7748, 0.0402, 0.8195], ["B", 0.5537, 0.7922, 0.9386], ["B", 0.4809, 0.6023, 0.864], ["O", 0.3237, 0.6396, 0.6314], ["B", 0.2049, 0.1636, 0.7508], ["O", 0.5296, 0.5039, 0.9671], ["O", 0.0256, 0.013, 0.9628], ["O", 0.6639, 0.3742, 0.9642], ["B", 0.5592, 0.5644, 0.9124], ["B", 0.3766, 0.6206, 0.9048], ["N", 0.6581, 0.0091, 0.7971], ["B", 0.6116, 0.9621, 0.7339], ["B", 0.2778, 0.7649, 0.7829], ["N", 0.856, 0.2593, 0.7765], ["O", 0.5978, 0.9194, 0.7057], ["O", 0.9355, 0.517, 0.9076], ["O", 0.3527, 0.1601, 0.9656], ["B", 0.2467, 0.1426, 0.8926], ["O", 0.8546, 0.4461, 0.8586], ["O", 0.6292, 0.536, 0.8019], ["N", 0.2053, 0.097, 0.9221], ["B", 0.0868, 0.7692, 0.8698], ["B", 0.9926, 0.9363, 0.6671], ["O", 0.6427, 0.8323, 0.9624], ["O", 0.1464, 0.8646, 0.8477], ["B", 0.9424, 0.8646, 0.8922], ["B", 0.3858, 0.727, 0.7446], ["B", 0.1224, 0.0377, 0.717], ["O", 0.318, 0.6331, 0.9651], ["N", 0.3916, 0.8204, 0.8043], ["B", 0.4409, 0.3137, 0.6503], ["O", 0.1637, 0.3502, 0.6333], ["B", 0.4615, 0.3727, 0.8699], ["B", 0.0103, 0.2827, 0.9491], ["O", 0.3734, 0.696, 0.7159], ["O", 0.263, 0.4153, 0.8138], ["B", 0.2202, 0.3146, 0.7919], ["N", 0.2613, 0.3904, 0.681], ["Hf", 0.4692, 0.0367, 0.8257], ["N", 0.0347, 0.9885, 0.6388], ["N", 0.559, 0.3235, 0.7702], ["B", 0.4084, 0.2169, 0.7768], ["O", 0.3862, 0.65, 0.8732], ["O", 0.7721, 0.9244, 0.8321], ["O", 0.3882, 0.0281, 0.9258], ["O", 0.4953, 0.3316, 0.6779], ["B", 0.0614, 0.5893, 0.6598], ["B", 0.6591, 0.5065, 0.9549], ["B", 0.9039, 0.4082, 0.6975], ["O", 0.0038, 0.5427, 0.6867], ["B", 0.7259, 0.1156, 0.7743], ["B", 0.7962, 0.5879, 0.7311], ["O", 0.8832, 0.1929, 0.9636], ["B", 0.2039, 0.0135, 0.8499], ["O", 0.9298, 0.6734, 0.7385], ["O", 0.0886, 0.6423, 0.8669], ["B", 0.4724, 0.8008, 0.6971], ["B", 0.2399, 0.5064, 0.9497], ["B", 0.7804, 0.7727, 0.6481], ["N", 0.152, 0.3648, 0.9628], ["Hf", 0.9799, 0.6518, 0.9422], ["B", 0.285, 0.3997, 0.6507], ["O", 0.5142, 0.6151, 0.835], ["O", 0.3648, 0.0673, 0.7781], ["O", 0.8078, 0.3015, 0.6792], ["O", 0.4896, 0.3791, 0.8402], ["N", 0.3865, 0.1743, 0.636], ["B", 0.467, 0.9747, 0.9395], ["O", 0.8488, 0.8327, 0.6738], ["B", 0.951, 0.5252, 0.8792]]}, "definitions": "The barrier for holes is the channel's valence edge less the insulator's, and that for electrons is the insulator's conduction edge less the channel's. By our own rule, the glass's valence edge passes over one filled level for every 20 anions, which in oxides usually puts it 0.2 to 0.7 eV under the highest, and with nitrogen can put it further. Its conduction edge passes over up to as many empty levels that are spread over fewer than ten atoms.", "run_times": ["r²SCAN and HSE06 on the channel's crystal (8 atoms): 8 s on 16 vCPUs (Intel Xeon).", "melt, quench and vibrations of the glass with PET-MAD, 6 runs (134 atoms): 1,932 to 4,497 s each on 4 vCPUs (AMD EPYC, Intel Xeon).", "r²SCAN relaxation of the glass in the DFT code, 6 runs (134 atoms): 381 to 824 s each on 16 vCPUs (AMD EPYC, Intel Xeon).", "levels of the glass in the DFT code, once with HSE06 and twice with dielectric-dependent PBE0, 6 runs (134 atoms): 260 to 467 s each on 16 vCPUs (AMD EPYC).", "melt and quench of the insulator on the channel with PET-MAD, 10 runs (305 atoms): 695 to 1,688 s each on 16 vCPUs (AMD EPYC, Intel Xeon).", "r²SCAN relaxation of the stack in the DFT code, 10 runs (401 atoms): 182 to 498 s each on 16 vCPUs (AMD EPYC, Intel Xeon)."]}